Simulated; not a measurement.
{"material": "AlP₀.₈₇₅Sb₀.₁₂₅/Ge₀.₈₇₅Sn₀.₁₂₅ on Ge(110)", "family": "junctions between semiconductors of different families", "design": {"substrate": "Ge", "face": "110", "first": "AlP0.875Sb0.125", "second": "Ge0.875Sn0.125"}, "junction": "AlP₀.₈₇₅Sb₀.₁₂₅/Ge₀.₈₇₅Sn₀.₁₂₅ on Ge(110)", "substrate": "Ge", "face": "110", "method": "VASP. Each layer is strained to the substrate's lattice and relaxed in r²SCAN+rVV10. Its band edges are HSE06's, plus the shift that spin–orbit coupling gives the valence edge in r²SCAN. A superlattice of the two, relaxed in r²SCAN, lines them up. An alloy's conduction edge is the centre of its lowest unfolded valley. Its valence edge comes from the centre of its cell's three top levels, split again by the standard three-band formula, with its parents' calculated splitting under this strain and the cell's own strength of spin–orbit coupling.", "check_against_measurements": {"summary": "Against 14 measured junctions between families, the barrier for holes missed by 0.38 eV on average and by up to 0.75. Ten have germanium or its tin alloy as one side, six of them from one laboratory, and all ten steps came out too large in size. Only two join a III–V to a II–VI, and both came out about 0.2 eV too small. The other two, with silicon and copper chloride, came out 0.6 eV too small, and silicon-rich layers were left out of these rules after that was seen. Ten were measured on (001), where the offset depends on the interface's make-up, and all were calculated on (110). Barriers for electrons missed by 0.34 on average, their changes were no better than predicting none, and the gaps weren't scored.", "properties": {"barrier for holes": {"bar": "missed, with values 0.38 eV off on average against a bar of 0.34, though its error in a change is 0.17 where predicting no change has 0.49", "least_change_taken_as_resolved": "0.65 eV"}}, "failed": {"barrier for electrons": "an error in a change of 0.34 eV, against a bar of 0.17 and 0.33 for predicting no change"}}, "limits": "The atoms are at rest and the interfaces abrupt. Each layer is taken as coherent and uniform, whether or not it could be grown so. This method's gaps are mostly too small, by up to about 0.3 eV in cubic III–V compounds, 0.5 in cubic II–VI ones and 0.9 in ZnO, so it can close a narrow gap that is really open. Real interfaces between families mix and dope each other, which is left out. Against the centre of the top levels in cells of 256 atoms, in r²SCAN without spin–orbit coupling, an alloy's valence edge was mostly within 0.04 eV, but up to 0.12 too low in alloys of very unlike anions, whose highest, partly localised level lay up to 0.18 above it. The small cell also mixes the valleys, so the conduction edge can lie 0.3 eV above the cell's lowest level, and is then uncertain by about 0.1.", "definition": "A barrier is the step in energy that a carrier meets in passing from the first layer into the second, as the mean of the superlattice's two interfaces. For electrons it is the second layer's conduction edge less the first's, and for holes the first layer's valence edge less the second's.", "barriers_eV": {"HSE06": {"electrons": 0.051, "holes": -1.416}, "HSE06 with spin–orbit coupling": {"electrons": 0.051, "holes": -1.469}}, "alignment_as_calculated": "of type II, with electrons in the first layer and holes in the second, whose edges lie 0.21 eV apart (within the method's error of touching), though its smaller barrier is near enough to zero for the method's error to change the type", "first_layer": {"material": "AlP0.875Sb0.125", "cell": "one special quasirandom structure of 32 atoms", "unstrained_a_by_Vegards_law_A": 5.551, "mean_strain_in_plane_percent": 1.78, "strain_along_growth_axis_percent": -1.07, "mean_tensile_stress_in_plane_GPa": 3.2, "mean_bond_lengths_A": {"Al–P": 2.402, "Al–Sb": 2.595}, "band_gap_eV": {"HSE06": 1.735, "HSE06 with spin–orbit coupling": 1.684}, "HSE06_valleys_above_conduction_edge_eV": {"X": [0.02, 0.0, 0.04], "Δ": [0.15, 0.16, 0.17], "L": [0.94, 0.88, 1.19, 1.15], "Γ": [1.31]}, "splitting_of_top_two_valence_bands_from_its_parents_under_this_strain_eV": 0.164, "small_cells_own_highest_level_above_the_valence_edge_eV": 0.095, "structure_before_relaxing": {"cell_A": [[7.99, 0.0, 0.0], [0.0, 11.3, 0.0], [0.0, 0.0, 7.767]], "symbols": ["Al", "P", "Al", "P", "Al", "P", "Al", "P", "Al", "P", "Al", "P", "Al", "P", "Al", "P", "Al", "P", "Al", "P", "Al", "Sb", "Al", "P", "Al", "P", "Al", "P", "Al", "P", "Al", "Sb"], "positions_A": [[0.0, 0.0, 0.971], [0.0, 1.412, 2.913], [1.998, 2.825, 2.913], [1.998, 4.238, 0.971], [0.0, 0.0, 4.855], [0.0, 1.412, 6.797], [1.998, 2.825, 6.797], [1.998, 4.238, 4.855], [0.0, 5.65, 0.971], [0.0, 7.062, 2.913], [1.998, 8.475, 2.913], [1.998, 9.888, 0.971], [0.0, 5.65, 4.855], [0.0, 7.062, 6.797], [1.998, 8.475, 6.797], [1.998, 9.888, 4.855], [3.995, 0.0, 0.971], [3.995, 1.412, 2.913], [5.993, 2.825, 2.913], [5.993, 4.238, 0.971], [3.995, 0.0, 4.855], [3.995, 1.412, 6.797], [5.993, 2.825, 6.797], [5.993, 4.238, 4.855], [3.995, 5.65, 0.971], [3.995, 7.062, 2.913], [5.993, 8.475, 2.913], [5.993, 9.888, 0.971], [3.995, 5.65, 4.855], [3.995, 7.062, 6.797], [5.993, 8.475, 6.797], [5.993, 9.888, 4.855]]}, "structure_after_relaxing": {"cell_A": [[7.99, 0.0, 0.0], [0.0, 11.3, 0.0], [0.0, 0.0, 7.766]], "symbols": ["Al", "P", "Al", "P", "Al", "P", "Al", "P", "Al", "P", "Al", "P", "Al", "P", "Al", "P", "Al", "P", "Al", "P", "Al", "Sb", "Al", "P", "Al", "P", "Al", "P", "Al", "P", "Al", "Sb"], "positions_A": [[0.01, -0.01, 0.982], [0.024, 1.463, 2.888], [1.991, 2.849, 2.888], [1.976, 4.292, 0.998], [0.133, 0.115, 4.852], [0.029, 1.464, 6.826], [1.871, 2.967, 6.814], [1.977, 4.287, 4.827], [0.02, 5.64, 0.992], [0.024, 7.035, 2.892], [1.973, 8.43, 2.904], [1.976, 9.858, 0.992], [0.002, 5.667, 4.833], [0.023, 7.033, 6.816], [1.996, 8.456, 6.805], [1.956, 9.852, 4.832], [3.997, -0.136, 1.098], [3.972, 1.463, 2.87], [6.001, 2.823, 2.911], [6.016, 4.285, 0.995], [3.838, -0.012, 4.703], [3.983, 1.46, 6.816], [6.134, 2.937, 6.793], [6.017, 4.287, 4.827], [3.975, 5.614, 0.973], [3.97, 7.031, 2.894], [6.011, 8.312, 2.792], [6.021, 9.851, 0.999], [3.995, 5.64, 4.855], [3.97, 7.032, 6.818], [5.991, 8.34, 6.93], [6.012, 9.876, 4.844]]}}, "second_layer": {"material": "Ge0.875Sn0.125", "cell": "one special quasirandom structure of 32 atoms", "unstrained_a_by_Vegards_law_A": 5.761, "mean_strain_in_plane_percent": -1.93, "strain_along_growth_axis_percent": 1.19, "mean_tensile_stress_in_plane_GPa": -3.3, "mean_bond_lengths_A": {"Ge–Ge": 2.443, "Ge–Sn": 2.57, "Sn–Sn": 2.685}, "band_gap_eV": {"HSE06": 0.369, "HSE06 with spin–orbit coupling": 0.266}, "HSE06_valleys_above_conduction_edge_eV": {"L": [0.38, 0.35, 0.02, 0.0], "Γ": [0.11], "Δ": [0.5, 0.49, 0.23], "X": [0.64, 0.57, 0.28]}, "splitting_of_top_two_valence_bands_from_its_parents_under_this_strain_eV": 0.128, "small_cells_own_highest_level_above_the_valence_edge_eV": 0.014, "structure_before_relaxing": {"cell_A": [[7.99, 0.0, 0.0], [0.0, 11.3, 0.0], [0.0, 0.0, 8.243]], "symbols": ["Ge", "Ge", "Ge", "Ge", "Ge", "Ge", "Ge", "Sn", "Ge", "Ge", "Ge", "Ge", "Ge", "Sn", "Ge", "Sn", "Ge", "Ge", "Ge", "Ge", "Ge", "Ge", "Ge", "Ge", "Ge", "Ge", "Ge", "Ge", "Ge", "Ge", "Sn", "Ge"], "positions_A": [[0.0, 0.0, 1.03], [0.0, 1.412, 3.091], [1.998, 2.825, 3.091], [1.998, 4.238, 1.03], [0.0, 0.0, 5.152], [0.0, 1.412, 7.213], [1.998, 2.825, 7.213], [1.998, 4.238, 5.152], [0.0, 5.65, 1.03], [0.0, 7.062, 3.091], [1.998, 8.475, 3.091], [1.998, 9.888, 1.03], [0.0, 5.65, 5.152], [0.0, 7.062, 7.213], [1.998, 8.475, 7.213], [1.998, 9.888, 5.152], [3.995, 0.0, 1.03], [3.995, 1.412, 3.091], [5.993, 2.825, 3.091], [5.993, 4.238, 1.03], [3.995, 0.0, 5.152], [3.995, 1.412, 7.213], [5.993, 2.825, 7.213], [5.993, 4.238, 5.152], [3.995, 5.65, 1.03], [3.995, 7.062, 3.091], [5.993, 8.475, 3.091], [5.993, 9.888, 1.03], [3.995, 5.65, 5.152], [3.995, 7.062, 7.213], [5.993, 8.475, 7.213], [5.993, 9.888, 5.152]]}, "structure_after_relaxing": {"cell_A": [[7.99, 0.0, 0.0], [0.0, 11.3, 0.0], [0.0, 0.0, 8.244]], "symbols": ["Ge", "Ge", "Ge", "Ge", "Ge", "Ge", "Ge", "Sn", "Ge", "Ge", "Ge", "Ge", "Ge", "Sn", "Ge", "Sn", "Ge", "Ge", "Ge", "Ge", "Ge", "Ge", "Ge", "Ge", "Ge", "Ge", "Ge", "Ge", "Ge", "Ge", "Sn", "Ge"], "positions_A": [[0.002, 0.013, 1.051], [-0.015, 1.428, 3.063], [2.012, 2.745, 3.003], [2.014, 4.179, 1.064], [-0.061, 0.112, 5.135], [-0.033, 1.401, 7.245], [1.994, 2.762, 7.307], [2.008, 4.175, 5.128], [-0.006, 5.535, 1.132], [-0.033, 7.049, 3.049], [1.997, 8.408, 3.004], [2.018, 9.892, 1.053], [-0.081, 5.642, 5.033], [0.049, 6.96, 7.238], [2.089, 8.476, 7.315], [2.011, 9.878, 5.145], [4.002, 0.032, 1.064], [4.007, 1.42, 3.063], [5.971, 2.836, 3.078], [5.975, 4.194, 1.05], [4.055, 0.133, 5.123], [4.024, 1.404, 7.245], [5.991, 2.86, 7.23], [5.967, 4.214, 5.135], [4.002, 5.615, 1.049], [4.023, 7.052, 3.063], [5.989, 8.513, 3.069], [5.985, 9.971, 1.133], [4.057, 5.72, 5.143], [3.965, 6.982, 7.25], [5.923, 8.611, 7.213], [5.98, 9.991, 5.034]]}}, "superlattice_before_relaxing": {"cell_A": [[7.99, 0.0, 0.0], [0.0, 11.3, 0.0], [0.0, 0.0, 32.02]], "symbols": ["Al", "P", "Al", "P", "Al", "P", "Al", "P", "Al", "P", "Al", "P", "Al", "P", "Al", "P", "Al", "P", "Al", "P", "Al", "Sb", "Al", "P", "Al", "P", "Al", "P", "Al", "P", "Al", "Sb", "Al", "P", "Al", "P", "Al", "P", "Al", "P", "Al", "P", "Al", "P", "Al", "P", "Al", "P", "Al", "P", "Al", "P", "Al", "Sb", "Al", "P", "Al", "P", "Al", "P", "Al", "P", "Al", "Sb", "Ge", "Ge", "Ge", "Ge", "Ge", "Ge", "Ge", "Sn", "Ge", "Ge", "Ge", "Ge", "Ge", "Sn", "Ge", "Sn", "Ge", "Ge", "Ge", "Ge", "Ge", "Ge", "Ge", "Ge", "Ge", "Ge", "Ge", "Ge", "Ge", "Ge", "Sn", "Ge", "Ge", "Ge", "Ge", "Ge", "Ge", "Ge", "Ge", "Sn", "Ge", "Ge", "Ge", "Ge", "Ge", "Sn", "Ge", "Sn", "Ge", "Ge", "Ge", "Ge", "Ge", "Ge", "Ge", "Ge", "Ge", "Ge", "Ge", "Ge", "Ge", "Ge", "Sn", "Ge"], "positions_A": [[0.01, 11.29, 0.982], [0.024, 1.463, 2.888], [1.991, 2.849, 2.888], [1.976, 4.292, 0.998], [0.133, 0.115, 4.852], [0.029, 1.464, 6.826], [1.871, 2.967, 6.814], [1.977, 4.287, 4.827], [0.02, 5.64, 0.992], [0.024, 7.035, 2.892], [1.973, 8.43, 2.904], [1.976, 9.858, 0.992], [0.002, 5.667, 4.833], [0.023, 7.033, 6.816], [1.996, 8.456, 6.805], [1.956, 9.852, 4.832], [3.997, 11.164, 1.098], [3.972, 1.463, 2.87], [6.001, 2.823, 2.911], [6.016, 4.285, 0.995], [3.838, 11.288, 4.703], [3.983, 1.46, 6.816], [6.134, 2.937, 6.793], [6.017, 4.287, 4.827], [3.975, 5.614, 0.973], [3.97, 7.031, 2.894], [6.011, 8.312, 2.792], [6.021, 9.851, 0.999], [3.995, 5.64, 4.855], [3.97, 7.032, 6.818], [5.991, 8.34, 6.93], [6.012, 9.876, 4.844], [0.01, 11.29, 8.748], [0.024, 1.463, 10.654], [1.991, 2.849, 10.654], [1.976, 4.292, 8.764], [0.133, 0.115, 12.618], [0.029, 1.464, 14.592], [1.871, 2.967, 14.581], [1.977, 4.287, 12.593], [0.02, 5.64, 8.758], [0.024, 7.035, 10.659], [1.973, 8.43, 10.67], [1.976, 9.858, 8.758], [0.002, 5.667, 12.599], [0.023, 7.033, 14.582], [1.996, 8.456, 14.571], [1.956, 9.852, 12.598], [3.997, 11.164, 8.864], [3.972, 1.463, 10.636], [6.001, 2.823, 10.677], [6.016, 4.285, 8.761], [3.838, 11.288, 12.469], [3.983, 1.46, 14.582], [6.134, 2.937, 14.559], [6.017, 4.287, 12.593], [3.975, 5.614, 8.739], [3.97, 7.031, 10.66], [6.011, 8.312, 10.559], [6.021, 9.851, 8.765], [3.995, 5.64, 12.621], [3.97, 7.032, 14.584], [5.991, 8.34, 14.697], [6.012, 9.876, 12.61], [0.002, 0.013, 16.583], [7.975, 1.428, 18.595], [2.012, 2.745, 18.535], [2.014, 4.179, 16.596], [7.929, 0.112, 20.667], [7.957, 1.401, 22.777], [1.994, 2.762, 22.839], [2.008, 4.175, 20.66], [7.984, 5.535, 16.664], [7.958, 7.049, 18.581], [1.997, 8.408, 18.536], [2.018, 9.892, 16.585], [7.91, 5.642, 20.565], [0.049, 6.96, 22.77], [2.089, 8.476, 22.847], [2.011, 9.878, 20.677], [4.002, 0.032, 16.596], [4.007, 1.42, 18.595], [5.971, 2.836, 18.61], [5.975, 4.194, 16.582], [4.055, 0.133, 20.656], [4.024, 1.404, 22.777], [5.991, 2.86, 22.762], [5.967, 4.214, 20.667], [4.002, 5.615, 16.581], [4.023, 7.052, 18.595], [5.989, 8.513, 18.601], [5.985, 9.971, 16.665], [4.057, 5.72, 20.675], [3.965, 6.982, 22.782], [5.923, 8.611, 22.745], [5.98, 9.991, 20.566], [0.002, 0.013, 24.827], [7.975, 1.428, 26.839], [2.012, 2.745, 26.779], [2.014, 4.179, 24.84], [7.929, 0.112, 28.912], [7.957, 1.401, 31.021], [1.994, 2.762, 31.083], [2.008, 4.175, 28.904], [7.984, 5.535, 24.908], [7.958, 7.049, 26.825], [1.997, 8.408, 26.78], [2.018, 9.892, 24.829], [7.91, 5.642, 28.809], [0.049, 6.96, 31.014], [2.089, 8.476, 31.091], [2.011, 9.878, 28.921], [4.002, 0.032, 24.84], [4.007, 1.42, 26.839], [5.971, 2.836, 26.854], [5.975, 4.194, 24.826], [4.055, 0.133, 28.9], [4.024, 1.404, 31.021], [5.991, 2.86, 31.006], [5.967, 4.214, 28.911], [4.002, 5.615, 24.825], [4.023, 7.052, 26.839], [5.989, 8.513, 26.845], [5.985, 9.971, 24.909], [4.057, 5.72, 28.919], [3.965, 6.982, 31.027], [5.923, 8.611, 30.989], [5.98, 9.991, 28.81]]}, "superlattice_after_relaxing": {"cell_A": [[7.99, 0.0, 0.0], [0.0, 11.3, 0.0], [0.0, 0.0, 32.02]], "symbols": ["Al", "P", "Al", "P", "Al", "P", "Al", "P", "Al", "P", "Al", "P", "Al", "P", "Al", "P", "Al", "P", "Al", "P", "Al", "Sb", "Al", "P", "Al", "P", "Al", "P", "Al", "P", "Al", "Sb", "Al", "P", "Al", "P", "Al", "P", "Al", "P", "Al", "P", "Al", "P", "Al", "P", "Al", "P", "Al", "P", "Al", "P", "Al", "Sb", "Al", "P", "Al", "P", "Al", "P", "Al", "P", "Al", "Sb", "Ge", "Ge", "Ge", "Ge", "Ge", "Ge", "Ge", "Sn", "Ge", "Ge", "Ge", "Ge", "Ge", "Sn", "Ge", "Sn", "Ge", "Ge", "Ge", "Ge", "Ge", "Ge", "Ge", "Ge", "Ge", "Ge", "Ge", "Ge", "Ge", "Ge", "Sn", "Ge", "Ge", "Ge", "Ge", "Ge", "Ge", "Ge", "Ge", "Sn", "Ge", "Ge", "Ge", "Ge", "Ge", "Sn", "Ge", "Sn", "Ge", "Ge", "Ge", "Ge", "Ge", "Ge", "Ge", "Ge", "Ge", "Ge", "Ge", "Ge", "Ge", "Ge", "Sn", "Ge"], "positions_A": [[0.006, 11.214, 1.046], [0.039, 1.375, 2.951], [2.006, 2.737, 2.955], [2.024, 4.093, 1.023], [0.137, 0.001, 4.882], [0.03, 1.364, 6.842], [1.874, 2.866, 6.815], [1.976, 4.214, 4.85], [0.013, 5.375, 1.099], [0.032, 6.916, 2.898], [1.989, 8.326, 2.899], [2.021, 9.845, 1.046], [0.001, 5.589, 4.865], [0.022, 6.941, 6.848], [1.998, 8.354, 6.813], [1.954, 9.735, 4.837], [4.0, 11.236, 1.013], [3.962, 1.372, 2.904], [5.99, 2.682, 2.957], [5.97, 4.11, 1.038], [3.843, 11.151, 4.698], [3.986, 1.351, 6.806], [6.135, 2.837, 6.789], [6.022, 4.201, 4.832], [3.985, 5.484, 1.007], [3.967, 6.918, 2.912], [6.003, 8.188, 2.761], [5.985, 9.912, 1.126], [4.0, 5.548, 4.881], [3.974, 6.937, 6.84], [5.993, 8.244, 6.941], [6.024, 9.748, 4.83], [0.009, 11.191, 8.759], [0.021, 1.363, 10.662], [1.992, 2.741, 10.633], [1.978, 4.191, 8.758], [0.135, 0.004, 12.62], [0.038, 1.393, 14.568], [1.846, 2.93, 14.548], [1.978, 4.189, 12.541], [0.018, 5.538, 8.775], [0.02, 6.943, 10.672], [1.975, 8.331, 10.649], [1.977, 9.765, 8.75], [0.002, 5.55, 12.596], [0.027, 6.961, 14.556], [1.994, 8.383, 14.527], [1.956, 9.758, 12.556], [3.997, 11.07, 8.874], [3.973, 1.36, 10.66], [6.0, 2.721, 10.66], [6.014, 4.182, 8.754], [3.831, 11.19, 12.508], [3.964, 1.419, 14.611], [6.148, 2.851, 14.523], [6.013, 4.186, 12.557], [3.978, 5.514, 8.752], [3.972, 6.937, 10.671], [6.007, 8.226, 10.565], [6.02, 9.759, 8.769], [3.993, 5.526, 12.621], [3.964, 6.955, 14.567], [5.991, 8.222, 14.695], [6.006, 9.785, 12.624], [-0.015, 0.036, 16.567], [7.957, 1.529, 18.546], [2.006, 2.847, 18.446], [1.959, 4.347, 16.536], [7.933, 0.241, 20.648], [7.96, 1.522, 22.765], [1.994, 2.886, 22.847], [2.02, 4.233, 20.622], [7.977, 5.767, 16.616], [7.943, 7.199, 18.593], [1.985, 8.525, 18.551], [1.974, 9.871, 16.515], [7.919, 5.703, 20.511], [0.055, 7.054, 22.71], [2.087, 8.589, 22.842], [2.02, 10.009, 20.679], [4.011, -0.097, 16.725], [4.024, 1.51, 18.566], [5.978, 2.977, 18.57], [6.025, 4.309, 16.514], [4.047, 0.292, 20.67], [4.022, 1.532, 22.792], [5.992, 2.978, 22.77], [5.959, 4.304, 20.66], [4.0, 5.694, 16.594], [4.034, 7.187, 18.584], [5.999, 8.666, 18.651], [6.018, 9.845, 16.542], [4.05, 5.816, 20.643], [3.962, 7.089, 22.752], [5.928, 8.716, 22.739], [5.967, 10.144, 20.593], [0.0, 0.127, 24.812], [7.98, 1.546, 26.823], [2.012, 2.875, 26.794], [2.011, 4.309, 24.845], [7.932, 0.237, 28.895], [7.945, 1.406, 31.059], [1.999, 2.771, 31.071], [2.008, 4.296, 28.941], [7.982, 5.665, 24.878], [7.96, 7.165, 26.802], [1.998, 8.524, 26.797], [2.014, 10.0, 24.834], [7.911, 5.777, 28.795], [0.035, 6.969, 31.071], [2.078, 8.515, 31.098], [2.01, 9.989, 28.951], [4.003, 0.138, 24.828], [4.003, 1.538, 26.812], [5.972, 2.954, 26.867], [5.978, 4.315, 24.833], [4.05, 0.257, 28.866], [4.043, 1.408, 31.028], [5.994, 2.902, 30.992], [5.969, 4.341, 28.93], [4.004, 5.737, 24.806], [4.023, 7.162, 26.824], [5.99, 8.624, 26.851], [5.987, 10.074, 24.909], [4.057, 5.856, 28.915], [3.975, 7.015, 31.074], [5.931, 8.674, 30.954], [5.978, 10.116, 28.806]]}, "run_times": ["r²SCAN+rVV10 relaxation of a strained layer in VASP, 2 runs (32 atoms): 1,434 to 2,469 s each on 16 vCPUs (AMD EPYC).", "r²SCAN and HSE06 levels of a strained layer in VASP, 2 runs (32 atoms): 561 to 4,764 s each on 16 vCPUs (AMD EPYC).", "r²SCAN levels of a strained layer, without and with spin–orbit coupling, in VASP, 2 runs (32 atoms): 1,234 to 1,335 s each on 16 vCPUs (AMD EPYC).", "r²SCAN relaxation of the superlattice in VASP (128 atoms): 1,340 s on 60 vCPUs (Intel Xeon)."]}